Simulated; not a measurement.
{"formula": "NaAcFeH6", "space_group": "P3m1", "property": "relaxed structure and formation energy", "method": {"name": "r²SCAN", "program": "dft", "known_error": "On compounds other than oxides and halides in our tests, it missed measured formation enthalpies by 0.06 eV per atom and volumes by 1.6% on average."}, "notes": ["A learned potential took the relaxation's first steps, and DFT finished it. No distortion of lower symmetry was looked for, except any that an order of spins or orbitals brings, so the crystal may be unstable against one.", "The values with spin–orbit coupling rest on a further run, with no atom moved. All the others leave it out.", "The hull is built from a list of measured and predicted phases of these elements, in the same method. Most of those were relaxed by a learned potential and then loosely by DFT, which in a few left the potential's cell as it was.", "In our tests the cohesive energies of 22 transition metals missed by 0.4 eV per atom on average, and a compound carries its elements' errors in proportion.", "The formation energy leaves out zero-point energy, which matters with so much hydrogen.", "A label such as H1 counts that element's sites, in the structure's order.", "Our list of phases has no other structure of this formula, so none was compared.", "Actinium has no stable isotope, so this crystal is radioactive.", "The gap in r²SCAN is typically 20 to 30% too narrow, by our tests."], "structure": {"cell": {"a": 4.931, "c": 4.458}, "sites": [["Na", "1a", 0, 0, 0], ["Ac", "1b", "1/3", "2/3", 0.4848], ["Fe", "1c", "2/3", "1/3", 0.1849], ["H", "3d", 0.5078, 0.4922, 0.9821], ["H", "3d", 0.8188, 0.1812, 0.3943]], "relaxed_in": "r²SCAN", "before_relaxation": {"source": "a calculated one from the Alexandria database", "space_group": "P3m1", "cell": {"a": 4.924, "c": 4.45}, "sites": [["Na", "1a", 0, 0, 0], ["Ac", "1b", "1/3", "2/3", 0.4898], ["Fe", "1c", "2/3", "1/3", 0.1916], ["H", "3d", 0.5072, 0.4928, 0.9885], ["H", "3d", 0.8189, 0.1811, 0.402]]}}, "values": {"formation_energy_eV_per_atom": -0.403, "energy_above_hull_meV_per_atom": 0, "cohesive_energy_eV_per_atom": 2.99, "band_gap_eV": 1.26, "gap_is_direct": true, "least_direct_gap_eV": 1.26, "density_g_per_cm3": 5.52, "volume_Å3_per_atom": 10.43, "magnetic_order": "none", "formation_energy_with_spin_orbit_eV_per_atom": -0.403, "band_gap_with_spin_orbit_eV": 1.23, "least_direct_gap_with_spin_orbit_eV": 1.23, "dimensions_of_bonding": 3, "is_polar": true, "nearest_neighbours_Å": {"Fe–H": 1.6, "Na–H": 2.34, "Ac–H": 2.5}, "neighbours": {"Na": "9 H (3 at 2.34 and 6 at 2.47 Å)", "Ac": "12 H (6 at 2.50, 3 at 2.67 and 3 at 2.69 Å) and 3 Fe at 3.15 Å [AcH₁₂ anticuboctahedron]", "Fe": "6 H (3 at 1.60 and 3 at 1.63 Å), 3 Na at 2.96 Å and 3 Ac at 3.15 Å [FeH₆ octahedron]", "H1": "1 Fe at 1.63 Å, 2 Na at 2.47 Å and 2 Ac at 2.67 and 2.69 Å", "H2": "1 Fe at 1.60 Å, 1 Na at 2.34 Å and 2 Ac at 2.50 Å"}, "shortest_distances_of_other_pairs_Å": {"Na–Ac": 3.57}, "lowest_mixture_of_other_formulas": [{"formula": "Na3FeH7", "space_group": "P4_2/mnm", "share_of_atoms": 0.407, "formation_energy_eV_per_atom": -0.223, "structure_is_from": "OQMD"}, {"formula": "AcH3", "space_group": "Fm-3m", "share_of_atoms": 0.346, "formation_energy_eV_per_atom": -0.675, "structure_is_from": "the Materials Project"}, {"formula": "AcFe2H6", "space_group": "P6/mmm", "share_of_atoms": 0.222, "formation_energy_eV_per_atom": -0.339, "structure_is_from": "Alexandria"}, {"formula": "Fe", "share_of_atoms": 0.025}], "energy_above_that_mixture_meV_per_atom": -4}, "notes_on_the_results": {"notes": ["Through its 9 H, Na shares faces with 3 Ac and 3 Fe, edges with 3 Ac, and corners with 6 Na. Through its 12 H, Ac shares faces with 3 Na, 2 Ac and 3 Fe, edges with 3 Na, and corners with 6 Ac and 3 Fe. Through its 6 H, Fe shares faces with 3 Na and 3 Ac, and corners with 3 Ac.", "The formation energy is relative to bcc Na, fcc Ac, ferromagnetic bcc Fe and H₂ molecules.", "The relaxed crystal is itself among the listed phases, one from Alexandria.", "No moments survive from a start with parallel spins.", "The band gap is direct, at H."]}, "run_times": {"relaxation_and_ground_state": ["The learned potential PET-OMat, first guess at the structure, which DFT may not use (9 atoms): 10 s on 4 vCPUs (AMD EPYC).", "r²SCAN single point, 3 runs (9 atoms): from 4 s (80 k-points) to 33 s (5×5×5 k-mesh, spin-polarised) on 4 vCPUs, summing to 56 s.", "r²SCAN relaxation (9 atoms, 5×5×5 k-mesh, 6 steps): 40 s on 4 vCPUs (Intel Xeon).", "r²SCAN single point with band energies, 3 runs (9 atoms, 5×5×5 k-mesh): from 7 s (bands at 16 k-points) to 18 s (bands at 101 k-points) on 4 vCPUs (Intel Xeon), summing to 36 s.", "r²SCAN+SOC single point with band energies (9 atoms, 80 k-points, bands at 10 k-points): 31 s on 4 vCPUs (Intel Xeon).", "Together these used 12 vCPU-minutes."]}}